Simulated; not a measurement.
{"formula": "Zr3Pd4Ga4", "space_group": "Immm", "property": "orbital make-up of the electronic states", "method": {"name": "r²SCAN, with Löwdin's projections of the states", "program": "our DFT code", "known_error": "In our tests on 61 crystals, our DFT code and VASP agreed within 0.05 eV on a centre and 1 point on a share nine times in ten, but another choice of orbitals often changes a share by 10 to 60% of itself, and typically moves a centre by 0.1 eV, or by 0.3 for an early metal's d and 0.7 for a metal's p."}, "notes": ["Our DFT code projects the states on free atoms' orbitals, made orthogonal by Löwdin's method, and our own script averages over energy, so counts and shares are approximate.", "A shell's centre is the mean energy of the middle 80% of its filled states, over all its element's atoms, and its marks are the means around their 10% and 90% points. Its count includes its share of the bonds, so a formally empty shell has one too.", "Energies are from the Fermi level, and states are counted down to −12 eV, or −17 for Zr 4d, Ga 4s and Ga 4p. A shell may have gaps between its marks, so its centre is a mean and needn't be a level. Weight in a distant band can pull a mark far out, and the centre too.", "Densities of states are of both spins, and are converged to about 5%, except beside narrow peaks and in dips. Those at the Fermi level are averaged over about 0.1 eV, so beside a steep edge they take in its tail.", "The rest of the states lies in shells that aren't named, such as most elements' outer s, or in no orbital, as between the atoms. Most metals' empty p shells aren't projected on, so their neighbours' counts and shares take in part of that weight."], "values": {"filled_shells": {"Zr 4d": {"electrons_per_atom": 2.9, "centre_eV": -2.18, "lower_mark_eV": -5.5, "upper_mark_eV": -0.3}, "Pd 4d": {"electrons_per_atom": 9.2, "centre_eV": -3.6, "lower_mark_eV": -4.9, "upper_mark_eV": -2.0}, "Ga 4s": {"electrons_per_atom": 1.1, "centre_eV": -6.67, "lower_mark_eV": -9.4, "upper_mark_eV": -1.9}, "Ga 4p": {"electrons_per_atom": 2.3, "centre_eV": -3.24, "lower_mark_eV": -7.3, "upper_mark_eV": -0.6}}, "states_at_the_fermi_level_per_eV_per_atom": 0.53, "mean_states_per_eV_per_atom_in_ranges_from_the_fermi_level": {"−1.5 to 0 eV": 0.62, "−0.3 to 0 eV": 0.51, "0 to 0.3 eV": 0.6, "0 to 1.5 eV": 0.48}, "shares_at_the_fermi_level_percent": {"Zr 4d": 55, "Ga 4p": 20, "Pd 4d": 16, "Ga 4s": 2, "the rest": 7}, "states_at_the_fermi_level_per_eV_per_atom_of_its_element": {"Zr 4d": 1.07, "Pd 4d": 0.23, "Ga 4s": 0.03, "Ga 4p": 0.3}}, "structure": {"cell": {"a": 3.107, "b": 4.371, "c": 27.48}, "sites": [["Zr", "2a", 0, 0, 0], ["Zr", "4j", 0.5, 0, 0.3618], ["Pd", "4i", 0, 0, 0.4517], ["Pd", "4j", 0.5, 0, 0.1875], ["Ga", "4i", 0, 0, 0.2644], ["Ga", "4j", 0.5, 0, 0.0946]], "relaxed_in": "r²SCAN", "starting_structure": "a calculated one from the Alexandria database"}, "ground_state": {"method": "r²SCAN", "program": "our DFT code", "energy_above_hull_meV_per_atom": 104, "magnetic_order": "none"}, "notes_on_the_results": {"notes": ["Within 1.5 eV of the Fermi level the density of states, per eV and atom and averaged over about 0.1 eV, is highest (0.69) at −1.30 eV. Within 1.5 eV of the Fermi level it is lowest (0.38) at +0.90 eV."]}, "run_times": {"this_property": ["Our DFT code, r²SCAN single point with density of states (11 atoms, 12×12×12 k-mesh, 21×21×21 k-mesh for the density of states): 2.4 min on 16 vCPUs (Intel Xeon)."]}}